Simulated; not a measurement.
{"formula": "NbSbF10", "space_group": "P-1", "property": "spin–orbit splittings at the band edges", "method": {"name": "r²SCAN with spin–orbit coupling", "program": "dft", "known_error": "In our tests on 11 semiconductors with no atom heavier than tellurium, r²SCAN's split-off energies were typically 5% under the measured ones (in Carrier and Wei, arXiv:cond-mat/0403409), while its gaps are usually too narrow, and its spin splittings have had only one test against measurement (Sakano et al., arXiv:1205.3005)."}, "notes": ["The bands, and so the gap, were made self-consistent with spin–orbit coupling, with no atom moved.", "The crystal has an inversion, which with time reversal keeps every level twofold, so no band's spins are split.", "The remaining notes are on the crystal's structure and ground state.", "The gap of a halide in r²SCAN+rVV10 is typically 25 to 35% too narrow, by our tests."], "caution": "The crystal's structure or ground state is in some doubt; see the notes after the results.", "values": {"r²SCAN_gap_without_the_coupling_eV": 5.46, "r²SCAN_gap_with_the_coupling_eV": 5.45, "valence_top_at": "Γ", "conduction_bottom_at": "Γ", "valence_spin_splitting_meV": 0, "valence_spin_splitting_coefficient_α_eV_Å": 0, "conduction_spin_splitting_meV": 0, "conduction_spin_splitting_coefficient_α_eV_Å": 0}, "structure": {"cell": {"a": 5.526, "b": 7.082, "c": 9.167, "alpha": 87.46, "beta": 74.67, "gamma": 79.64}, "sites": [["Nb", "2i", 0.1698, 0.3587, 0.2123], ["Sb", "2i", 0.4712, 0.2316, 0.6876], ["F", "2i", -0.0309, 0.8172, 0.8606], ["F", "2i", 0.0438, 0.3345, 0.4171], ["F", "2i", 0.2099, 0.4644, 0.7411], ["F", "2i", 0.2018, 0.5356, 0.0567], ["F", "2i", 0.2139, 0.0955, 0.6862], ["F", "2i", 0.258, 0.975, 0.3566], ["F", "2i", 0.2931, 0.5946, 0.3039], ["F", "2i", 0.4352, 0.197, 0.8955], ["F", "2i", 0.4837, 0.7017, 0.5154], ["F", "2i", 0.501, 0.2432, 0.1794]], "relaxed_in": "r²SCAN+rVV10", "starting_structure": "a measured one from the Crystallography Open Database"}, "ground_state": {"method": "r²SCAN+rVV10", "program": "dft", "energy_above_hull_meV_per_atom": 0, "magnetic_order": "none"}, "notes_on_the_results": {"notes": ["Without the coupling, neither edge is a threefold level that lies clear of the other bands, so no split-off energy is given.", "The remaining notes are on the crystal's structure and ground state.", "The crystal's relaxation moved far from the starting structure.", "Its volume ends 10% smaller than in the measured structure from which it began. The calculation leaves out thermal and zero-point expansion."]}, "run_times": {"this_property": ["r²SCAN single point (24 atoms, 32 k-points): 12 s on 4 vCPUs (AMD EPYC).", "r²SCAN single point (24 atoms, 140 k-points): 16 s on 16 vCPUs (AMD EPYC).", "r²SCAN single point with band energies, 2 runs (24 atoms, 32 k-points): 7 s (bands at 7 k-points) and 14 s (bands at 130 k-points) on 16 vCPUs (AMD EPYC).", "r²SCAN+SOC single point with band energies (24 atoms, 32 k-points, with a search for the band edges over many further k-points): 24 s on 16 vCPUs (AMD EPYC).", "Together these used 17 vCPU-minutes."]}}